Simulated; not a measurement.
{"formula": "LuBiO3", "space_group": "R-3", "property": "band gap", "method": {"name": "HSE06, without phonons or spin–orbit coupling, but for the values that name the coupling", "program": "dft", "known_error": "In our tests on 56 compounds of Tl, Pb or Bi, HSE06 without spin–orbit coupling missed the measured gap by 0.5 eV on average, and was usually too wide."}, "notes": ["The change that spin–orbit coupling makes to the gap is from HSE06 made self-consistent with it.", "In our tests on 16 gaps under 4 eV, HSE06 with the coupling was 0.2 eV narrower than measured on average, and it can be 1 eV narrower in an ionic crystal.", "Coordinates of k are in the reciprocal axes of the conventional cell."], "caution": "The crystal's structure or ground state is in some doubt; see the notes after the results.", "structure": {"cell": {"a": 5.924, "c": 14.685}, "sites": [["Lu", "6c", 0, 0, 0.1412], ["Bi", "6c", 0, 0, 0.359], ["O", "18f", 0.0459, 0.2942, 0.7478]], "relaxed_in": "r²SCAN", "starting_structure": "a calculated one from the Materials Project"}, "values": {"band_gap_eV": 3.7, "gap_type": "direct", "valence_top_at": "zone-boundary point k = (0, 0, 1.5)", "conduction_bottom_at": "zone-boundary point k = (0, 0, 1.5)", "least_direct_gap_eV": 3.7, "band_gap_with_spin_orbit_eV": 3.45, "least_direct_gap_with_spin_orbit_eV": 3.45}, "ground_state": {"method": "r²SCAN", "program": "dft", "energy_above_hull_meV_per_atom": 69, "band_gap_eV": 2.99, "band_gap_with_spin_orbit_eV": 2.73, "magnetic_order": "none"}, "notes_on_the_results": {"notes": ["The remaining notes are on the crystal's structure and ground state.", "Another structure of this formula, one built by analogy in space group C2/c, lies 38 meV per atom below the crystal."]}, "run_times": {"this_property": ["HSE06 single point with band energies, 2 runs (10 atoms): 12 s (3×3×3 k-mesh, bands at 2 k-points) and 18 s (4×4×4 k-mesh, bands at 1 k-point) on 16 vCPUs (AMD EPYC).", "HSE06+SOC single point with band energies (10 atoms, 3×3×3 k-mesh, bands at 2 k-points): 71 s on 16 vCPUs (AMD EPYC).", "Together these used 27 vCPU-minutes."]}}